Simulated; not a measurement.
{"material": "amorphous Nb₀.₈La₀.₂O₂.₃ on GaN", "family": "amorphous insulators on GaN and silicon carbide", "design": {"channel": "GaN", "host": "Nb", "guest": "La", "share": 0.2, "nitrogen": 0}, "what": "one periodic stack of amorphous Nb₀.₈La₀.₂O₂.₃ and GaN(0001), with two interfaces", "formula": "Ga120La6Nb24H18N120O78", "method": "Quenched from the melt with the learned potential PET-MAD, and partly relaxed in r²SCAN with the channel's inner planes held. The barriers use this stack's line-up, HSE06 edges for the channel, and dielectric-dependent PBE0 edges for the vibrating glass. The channel is two mirrored halves, whose backs are capped with hydrogen and face each other across a gap.", "check_against_measurements": {"summary": "Barriers for holes were compared with 18 photoemission values from three groups, mostly of simple oxides on GaN. A change of insulator within one group's values was 0.63 eV off, against 1.03 eV for predicting no change, but among the metal oxides alone it was hardly better than predicting no change. Barriers for electrons failed the same check (1.6 eV off, no better than no change), and oxynitrides, the interface's own dipole and the other properties are unchecked.", "properties": {"barrier for holes": {"bar": "missed, with an error in a change of 0.63 eV, where 0.5 was allowed and predicting no change gives 1.03", "least_change_taken_as_resolved": "0.65 eV"}}, "failed": {"barrier for electrons": "an error in a change of 1.63 eV, against a bar of 0.50 and 1.60 for predicting no change"}}, "known_limit": "Against 12 measured cases on GaN and SiC, ten of this method's conduction edges were within about 0.8 eV, as often high as low. MgO's was about 3 eV too low, and that of an oxide of Al and Ti 1.5 eV too high. So a change in the barrier for electrons between insulators was no better than predicting none.", "caveats": ["By our own rule, a cell is partly crystallised if its cations' strongest Bragg peak is over half a perfect crystal's. Glassy ones have 0.15 to 0.4 of it, and some lie between.", "The hybrid's gaps of these glasses can miss those of real films by about 2 eV either way. Silica's is 9.9 eV against a measured 8.9 (Afanas'ev and Stesmans, 2000), and MgO's barriers on GaN are 2.3 eV for holes and 0.1 for electrons, against a measured 1.2 and 2.8 (Supardan and colleagues, 2019)."], "quench_ps": 13.8, "partly_crystallised": false, "strongest_bragg_peak_of_the_cations": 0.3, "barriers_ev": {"electrons": 1.058, "holes": 1.048}, "r2scan_gap_at_one_k_point_ev": 2.421, "largest_force_left_ev_angstrom": 0.062, "structure_from_learned_potential": {"lattice_angstrom": [[9.567, 5.524, 0.0], [-9.567, 5.524, 0.0], [0.0, 0.0, 47.475]], "sites_fractional": [["Ga", 0.9965, 0.499, 0.5918], ["Ga", 0.1615, 0.833, 0.5921], ["Ga", 0.0027, 0.0048, 0.5902], ["Ga", 0.1677, 0.3368, 0.591], ["Ga", 0.335, 0.6736, 0.5921], ["Ga", 0.3327, 0.1689, 0.5908], ["Ga", 0.5031, 0.5026, 0.5899], ["Ga", 0.6663, 0.8358, 0.588], ["Ga", 0.4974, 0.0019, 0.591], ["Ga", 0.6651, 0.3344, 0.5919], ["Ga", 0.834, 0.6712, 0.5901], ["Ga", 0.8309, 0.1668, 0.5902], ["N", 0.1641, 0.6661, 0.5789], ["N", 0.3287, 0.999, 0.578], ["N", 0.1689, 0.1721, 0.5775], ["N", 0.3349, 0.5056, 0.5787], ["N", 0.4982, 0.8374, 0.5771], ["N", 0.5003, 0.3342, 0.5773], ["N", 0.6677, 0.6687, 0.5758], ["N", 0.8356, 0.0036, 0.5772], ["N", 0.6642, 0.1678, 0.5773], ["N", 0.8311, 0.5014, 0.5783], ["N", 0.9993, 0.8367, 0.5766], ["N", 0.0002, 0.3344, 0.5777], ["Ga", 0.1662, 0.6667, 0.5371], ["Ga", 0.3323, 0.9995, 0.5367], ["Ga", 0.1673, 0.1675, 0.5363], ["Ga", 0.3337, 0.5012, 0.5368], ["Ga", 0.4991, 0.8339, 0.5361], ["Ga", 0.5005, 0.3333, 0.5363], ["Ga", 0.6672, 0.6666, 0.5355], ["Ga", 0.8342, 0.0008, 0.536], ["Ga", 0.666, 0.1668, 0.5364], ["Ga", 0.8328, 0.5, 0.5367], ["Ga", 0.0001, 0.8337, 0.5361], ["Ga", 0.0002, 0.3336, 0.5365], ["N", 0.0, 0.5, 0.5228], ["N", 0.1667, 0.8333, 0.5228], ["N", 0.0, 0.0, 0.5228], ["N", 0.1667, 0.3333, 0.5228], ["N", 0.3333, 0.6667, 0.5228], ["N", 0.3333, 0.1667, 0.5228], ["N", 0.5, 0.5, 0.5228], ["N", 0.6667, 0.8333, 0.5228], ["N", 0.5, 0.0, 0.5228], ["N", 0.6667, 0.3333, 0.5228], ["N", 0.8333, 0.6667, 0.5228], ["N", 0.8333, 0.1667, 0.5228], ["Ga", 0.0, 0.5, 0.4816], ["Ga", 0.1667, 0.8333, 0.4816], ["Ga", 0.0, 0.0, 0.4816], ["Ga", 0.1667, 0.3333, 0.4816], ["Ga", 0.3333, 0.6667, 0.4816], ["Ga", 0.3333, 0.1667, 0.4816], ["Ga", 0.5, 0.5, 0.4816], ["Ga", 0.6667, 0.8333, 0.4816], ["Ga", 0.5, 0.0, 0.4816], ["Ga", 0.6667, 0.3333, 0.4816], ["Ga", 0.8333, 0.6667, 0.4816], ["Ga", 0.8333, 0.1667, 0.4816], ["N", 0.1667, 0.6667, 0.4681], ["N", 0.3333, 1.0, 0.4681], ["N", 0.1667, 0.1667, 0.4681], ["N", 0.3333, 0.5, 0.4681], ["N", 0.5, 0.8333, 0.4681], ["N", 0.5, 0.3333, 0.4681], ["N", 0.6667, 0.6667, 0.4681], ["N", 0.8333, 1.0, 0.4681], ["N", 0.6667, 0.1667, 0.4681], ["N", 0.8333, 0.5, 0.4681], ["N", 0.0, 0.8333, 0.4681], ["N", 1.0, 0.3333, 0.4681], ["Ga", 0.1667, 0.6667, 0.4269], ["Ga", 0.3333, 1.0, 0.4269], ["Ga", 0.1667, 0.1667, 0.4269], ["Ga", 0.3333, 0.5, 0.4269], ["Ga", 0.5, 0.8333, 0.4269], ["Ga", 0.5, 0.3333, 0.4269], ["Ga", 0.6667, 0.6667, 0.4269], ["Ga", 0.8333, 1.0, 0.4269], ["Ga", 0.6667, 0.1667, 0.4269], ["Ga", 0.8333, 0.5, 0.4269], ["Ga", 0.0, 0.8333, 0.4269], ["Ga", 1.0, 0.3333, 0.4269], ["N", 0.0, 0.5, 0.4134], ["N", 0.1667, 0.8333, 0.4134], ["N", 0.0, 0.0, 0.4134], ["N", 0.1667, 0.3333, 0.4134], ["N", 0.3333, 0.6667, 0.4134], ["N", 0.3333, 0.1667, 0.4134], ["N", 0.5, 0.5, 0.4134], ["N", 0.6667, 0.8333, 0.4134], ["N", 0.5, 0.0, 0.4134], ["N", 0.6667, 0.3333, 0.4134], ["N", 0.8333, 0.6667, 0.4134], ["N", 0.8333, 0.1667, 0.4134], ["Ga", 0.0, 0.5, 0.3722], ["Ga", 0.1667, 0.8333, 0.3722], ["Ga", 0.0, 0.0, 0.3722], ["Ga", 0.1667, 0.3333, 0.3722], ["Ga", 0.3333, 0.6667, 0.3722], ["Ga", 0.3333, 0.1667, 0.3722], ["Ga", 0.5, 0.5, 0.3722], ["Ga", 0.6667, 0.8333, 0.3722], ["Ga", 0.5, 0.0, 0.3722], ["Ga", 0.6667, 0.3333, 0.3722], ["Ga", 0.8333, 0.6667, 0.3722], ["Ga", 0.8333, 0.1667, 0.3722], ["N", 0.1667, 0.6667, 0.3587], ["N", 0.3333, 1.0, 0.3587], ["N", 0.1667, 0.1667, 0.3587], ["N", 0.3333, 0.5, 0.3587], ["N", 0.5, 0.8333, 0.3587], ["N", 0.5, 0.3333, 0.3587], ["N", 0.6667, 0.6667, 0.3587], ["N", 0.8333, 1.0, 0.3587], ["N", 0.6667, 0.1667, 0.3587], ["N", 0.8333, 0.5, 0.3587], ["N", 0.0, 0.8333, 0.3587], ["N", 1.0, 0.3333, 0.3587], ["H", 0.3333, 1.0, 0.3372], ["H", 0.1667, 0.1667, 0.3372], ["H", 0.3333, 0.5, 0.3372], ["H", 0.5, 0.8333, 0.3372], ["H", 0.6667, 0.6667, 0.3372], ["H", 0.6667, 0.1667, 0.3372], ["H", 0.8333, 0.5, 0.3372], ["H", 0.0, 0.8333, 0.3372], ["H", 1.0, 0.3333, 0.3372], ["Ga", 0.9998, 0.4966, 0.0012], ["Ga", 0.1686, 0.8308, 1.0], ["Ga", 0.0002, 0.9977, 0.0008], ["Ga", 0.1667, 0.328, 0.9995], ["Ga", 0.3354, 0.6647, 0.9987], ["Ga", 0.3318, 0.1628, 0.0007], ["Ga", 0.4966, 0.494, 0.999], ["Ga", 0.6692, 0.8332, 0.0011], ["Ga", 0.4977, 0.9968, 0.0006], ["Ga", 0.6636, 0.3307, 0.9999], ["Ga", 0.8318, 0.664, 0.0012], ["Ga", 0.8327, 0.1652, 0.0009], ["N", 0.168, 0.6643, 0.0131], ["N", 0.3304, 0.9962, 0.0141], ["N", 0.1661, 0.163, 0.0143], ["N", 0.3318, 0.4959, 0.0129], ["N", 0.5019, 0.8322, 0.0135], ["N", 0.4976, 0.3301, 0.0139], ["N", 0.6641, 0.6624, 0.0129], ["N", 0.8343, 0.9997, 0.0144], ["N", 0.6657, 0.1652, 0.0131], ["N", 0.8317, 0.4963, 0.0136], ["N", 0.0008, 0.8305, 0.0134], ["N", 0.0008, 0.3311, 0.013], ["Ga", 0.1676, 0.6668, 0.0544], ["Ga", 0.3327, 0.9996, 0.0549], ["Ga", 0.1669, 0.1665, 0.0549], ["Ga", 0.3333, 0.4995, 0.0541], ["Ga", 0.5, 0.833, 0.0545], ["Ga", 0.4996, 0.3332, 0.0547], ["Ga", 0.6659, 0.6657, 0.0545], ["Ga", 0.8337, 1.0, 0.0551], ["Ga", 0.6664, 0.1665, 0.0546], ["Ga", 0.8329, 0.4992, 0.0548], ["Ga", 0.0007, 0.8334, 0.0547], ["Ga", 0.0007, 0.333, 0.0546], ["N", 0.0, 0.5, 0.0682], ["N", 0.1667, 0.8333, 0.0682], ["N", 0.0, 0.0, 0.0682], ["N", 0.1667, 0.3333, 0.0682], ["N", 0.3333, 0.6667, 0.0682], ["N", 0.3333, 0.1667, 0.0682], ["N", 0.5, 0.5, 0.0682], ["N", 0.6667, 0.8333, 0.0682], ["N", 0.5, 0.0, 0.0682], ["N", 0.6667, 0.3333, 0.0682], ["N", 0.8333, 0.6667, 0.0682], ["N", 0.8333, 0.1667, 0.0682], ["Ga", 0.0, 0.5, 0.1094], ["Ga", 0.1667, 0.8333, 0.1094], ["Ga", 0.0, 0.0, 0.1094], ["Ga", 0.1667, 0.3333, 0.1094], ["Ga", 0.3333, 0.6667, 0.1094], ["Ga", 0.3333, 0.1667, 0.1094], ["Ga", 0.5, 0.5, 0.1094], ["Ga", 0.6667, 0.8333, 0.1094], ["Ga", 0.5, 0.0, 0.1094], ["Ga", 0.6667, 0.3333, 0.1094], ["Ga", 0.8333, 0.6667, 0.1094], ["Ga", 0.8333, 0.1667, 0.1094], ["N", 0.1667, 0.6667, 0.1229], ["N", 0.3333, 1.0, 0.1229], ["N", 0.1667, 0.1667, 0.1229], ["N", 0.3333, 0.5, 0.1229], ["N", 0.5, 0.8333, 0.1229], ["N", 0.5, 0.3333, 0.1229], ["N", 0.6667, 0.6667, 0.1229], ["N", 0.8333, 1.0, 0.1229], ["N", 0.6667, 0.1667, 0.1229], ["N", 0.8333, 0.5, 0.1229], ["N", 0.0, 0.8333, 0.1229], ["N", 1.0, 0.3333, 0.1229], ["Ga", 0.1667, 0.6667, 0.1641], ["Ga", 0.3333, 1.0, 0.1641], ["Ga", 0.1667, 0.1667, 0.1641], ["Ga", 0.3333, 0.5, 0.1641], ["Ga", 0.5, 0.8333, 0.1641], ["Ga", 0.5, 0.3333, 0.1641], ["Ga", 0.6667, 0.6667, 0.1641], ["Ga", 0.8333, 1.0, 0.1641], ["Ga", 0.6667, 0.1667, 0.1641], ["Ga", 0.8333, 0.5, 0.1641], ["Ga", 0.0, 0.8333, 0.1641], ["Ga", 1.0, 0.3333, 0.1641], ["N", 0.0, 0.5, 0.1776], ["N", 0.1667, 0.8333, 0.1776], ["N", 0.0, 0.0, 0.1776], ["N", 0.1667, 0.3333, 0.1776], ["N", 0.3333, 0.6667, 0.1776], ["N", 0.3333, 0.1667, 0.1776], ["N", 0.5, 0.5, 0.1776], ["N", 0.6667, 0.8333, 0.1776], ["N", 0.5, 0.0, 0.1776], ["N", 0.6667, 0.3333, 0.1776], ["N", 0.8333, 0.6667, 0.1776], ["N", 0.8333, 0.1667, 0.1776], ["Ga", 0.0, 0.5, 0.2188], ["Ga", 0.1667, 0.8333, 0.2188], ["Ga", 0.0, 0.0, 0.2188], ["Ga", 0.1667, 0.3333, 0.2188], ["Ga", 0.3333, 0.6667, 0.2188], ["Ga", 0.3333, 0.1667, 0.2188], ["Ga", 0.5, 0.5, 0.2188], ["Ga", 0.6667, 0.8333, 0.2188], ["Ga", 0.5, 0.0, 0.2188], ["Ga", 0.6667, 0.3333, 0.2188], ["Ga", 0.8333, 0.6667, 0.2188], ["Ga", 0.8333, 0.1667, 0.2188], ["N", 0.1667, 0.6667, 0.2323], ["N", 0.3333, 1.0, 0.2323], ["N", 0.1667, 0.1667, 0.2323], ["N", 0.3333, 0.5, 0.2323], ["N", 0.5, 0.8333, 0.2323], ["N", 0.5, 0.3333, 0.2323], ["N", 0.6667, 0.6667, 0.2323], ["N", 0.8333, 1.0, 0.2323], ["N", 0.6667, 0.1667, 0.2323], ["N", 0.8333, 0.5, 0.2323], ["N", 0.0, 0.8333, 0.2323], ["N", 1.0, 0.3333, 0.2323], ["H", 0.3333, 1.0, 0.2538], ["H", 0.1667, 0.1667, 0.2538], ["H", 0.3333, 0.5, 0.2538], ["H", 0.5, 0.8333, 0.2538], ["H", 0.6667, 0.6667, 0.2538], ["H", 0.6667, 0.1667, 0.2538], ["H", 0.8333, 0.5, 0.2538], ["H", 0.0, 0.8333, 0.2538], ["H", 1.0, 0.3333, 0.2538], ["O", 0.3306, 0.2986, 0.9172], ["Nb", 0.9993, 0.8665, 0.6506], ["O", 0.3957, 0.864, 0.8437], ["Nb", 0.9948, 0.6537, 0.9444], ["O", 0.524, 0.6589, 0.7294], ["O", 0.3096, 0.5012, 0.774], ["O", 0.3233, 0.2414, 0.8311], ["Nb", 0.8336, 0.3126, 0.6526], ["O", 0.5103, 0.3297, 0.6819], ["O", 0.8839, 0.7308, 0.7932], ["O", 0.361, 0.1865, 0.6296], ["O", 0.5114, 0.144, 0.8468], ["O", 0.7038, 0.0457, 0.7282], ["O", 0.9697, 0.2866, 0.6762], ["Nb", 0.5704, 0.0644, 0.7114], ["O", 0.5897, 0.7369, 0.786], ["O", 0.6192, 0.4444, 0.8486], ["O", 0.4705, 0.2215, 0.786], ["Nb", 0.9019, 0.6905, 0.7573], ["O", 0.1763, 0.3444, 0.6303], ["O", 0.488, 0.1648, 0.9168], ["O", 0.8271, 0.1517, 0.9614], ["O", 0.7448, 0.3242, 0.884], ["Nb", 0.5197, 0.2806, 0.8263], ["O", 0.3996, 0.9494, 0.731], ["O", 0.8903, 0.5264, 0.8444], ["La", 0.711, 0.8461, 0.7103], ["O", 0.1624, 0.2897, 0.9615], ["O", 0.0802, 0.6474, 0.7998], ["O", 0.71, 0.959, 0.9118], ["O", 0.248, 0.5347, 0.6792], ["O", 0.6093, 0.2571, 0.7304], ["O", 0.2276, 0.6085, 0.8365], ["O", 0.4986, 0.4807, 0.9597], ["O", 0.9799, 0.3542, 0.8111], ["O", 0.4442, 0.5629, 0.8336], ["O", 0.5229, 0.6844, 0.6735], ["O", 0.5431, 0.5221, 0.6278], ["La", 0.2127, 0.3987, 0.814], ["O", 0.2248, 0.934, 0.8058], ["O", 0.1234, 0.1576, 0.7902], ["O", 0.0339, 0.0003, 0.8412], ["O", 0.3844, 0.6347, 0.8899], ["La", 0.996, 0.886, 0.8839], ["O", 0.3818, 0.0765, 0.6869], ["O", 0.7243, 0.5328, 0.7363], ["O", 0.9998, 0.0906, 0.914], ["O", 0.8297, 0.8521, 0.6686], ["Nb", 0.1553, 0.3523, 0.6683], ["Nb", 0.3777, 0.7331, 0.6689], ["O", 0.3587, 0.6674, 0.9612], ["Nb", 0.4835, 0.1586, 0.6513], ["Nb", 0.1735, 0.0708, 0.815], ["O", 0.0311, 0.0186, 0.6291], ["Nb", 0.6913, 0.4476, 0.6995], ["O", 0.0918, 0.8975, 0.6858], ["O", 0.6611, 0.3116, 0.6317], ["O", 0.8154, 0.1727, 0.6287], ["O", 0.1209, 0.8009, 0.8585], ["Nb", 0.919, 0.4758, 0.8079], ["O", 0.8562, 0.6685, 0.9619], ["O", 0.4806, 0.0186, 0.6299], ["La", 0.589, 0.0441, 0.8804], ["O", 0.4464, 0.3627, 0.7389], ["O", 0.7987, 0.6975, 0.8703], ["O", 0.1198, 0.8236, 0.6297], ["O", 0.704, 0.6006, 0.683], ["O", 0.9449, 0.6269, 0.9063], ["O", 0.7032, 0.848, 0.9621], ["O", 0.5945, 0.4977, 0.7853], ["O", 0.1847, 0.9966, 0.9186], ["O", 0.0863, 0.7631, 0.7405], ["Nb", 0.7759, 0.4982, 0.8778], ["O", 0.957, 0.4595, 0.63], ["O", 0.3249, 0.1537, 0.9614], ["O", 0.8432, 0.4516, 0.6839], ["O", 0.6549, 0.186, 0.6772], ["O", 0.3437, 0.7118, 0.6309], ["Nb", 0.6301, 0.3616, 0.7665], ["O", 0.6409, 0.3365, 0.9616], ["Nb", 0.216, 0.8881, 0.7141], ["Nb", 0.2093, 0.7795, 0.8294], ["O", 0.8585, 0.8074, 0.7395], ["O", 0.6544, 0.8187, 0.626], ["O", 0.7016, 0.3397, 0.8055], ["O", 0.3925, 0.8968, 0.9072], ["O", 0.8487, 0.4791, 0.7689], ["Nb", 0.659, 0.6837, 0.6481], ["O", 0.993, 0.5055, 0.9616], ["O", 0.4614, 0.9885, 0.963], ["O", 0.995, 0.0034, 0.962], ["O", 0.2255, 0.2616, 0.6917], ["O", 0.6353, 0.4752, 0.9093], ["Nb", 0.4214, 0.6965, 0.8538], ["O", 0.6126, 0.8326, 0.8539], ["O", 0.8381, 0.7009, 0.6292], ["O", 0.2501, 0.7731, 0.6884], ["La", 0.696, 0.6923, 0.8265], ["Nb", 0.5209, 0.347, 0.9354], ["Nb", 0.3581, 0.2315, 0.7113], ["O", 0.1624, 0.813, 0.9589], ["Nb", 0.1738, 0.1661, 0.9362], ["O", 0.5259, 0.9077, 0.6858], ["Nb", 0.4954, 0.5836, 0.7644], ["Nb", 0.8354, 0.0149, 0.9416], ["O", 0.2412, 0.0675, 0.7302], ["Nb", 0.353, 0.9928, 0.9333], ["La", 0.5044, 0.6796, 0.9313]]}, "structure_after_r2scan": {"lattice_angstrom": [[9.567, 5.524, 0.0], [-9.567, 5.524, 0.0], [0.0, 0.0, 47.475]], "sites_fractional": [["Ga", 0.9987, 0.5004, 0.5918], ["Ga", 0.164, 0.8341, 0.592], ["Ga", 0.0051, 0.006, 0.5903], ["Ga", 0.1697, 0.3382, 0.5909], ["Ga", 0.337, 0.6745, 0.592], ["Ga", 0.3349, 0.1699, 0.5907], ["Ga", 0.5059, 0.504, 0.5901], ["Ga", 0.6687, 0.8369, 0.5882], ["Ga", 0.4995, 0.0026, 0.5909], ["Ga", 0.6674, 0.3354, 0.5916], ["Ga", 0.8367, 0.6726, 0.5903], ["Ga", 0.8334, 0.1682, 0.5903], ["N", 0.1662, 0.6672, 0.5787], ["N", 0.331, 0.0002, 0.5779], ["N", 0.1712, 0.1734, 0.5774], ["N", 0.3375, 0.5067, 0.5786], ["N", 0.5008, 0.8384, 0.5771], ["N", 0.5024, 0.3357, 0.5773], ["N", 0.6704, 0.6702, 0.5758], ["N", 0.838, 0.0051, 0.5772], ["N", 0.6664, 0.1687, 0.5773], ["N", 0.8334, 0.5028, 0.5782], ["N", 0.0016, 0.838, 0.5766], ["N", 0.0023, 0.3359, 0.5776], ["Ga", 0.1664, 0.6668, 0.5371], ["Ga", 0.3327, 0.9997, 0.5367], ["Ga", 0.1675, 0.1677, 0.5363], ["Ga", 0.3341, 0.5013, 0.5368], ["Ga", 0.4996, 0.8341, 0.5361], ["Ga", 0.5007, 0.3336, 0.5364], ["Ga", 0.6675, 0.6668, 0.5356], ["Ga", 0.8345, 0.001, 0.5361], ["Ga", 0.6663, 0.1669, 0.5364], ["Ga", 0.8331, 0.5003, 0.5367], ["Ga", 0.0002, 0.8338, 0.5361], ["Ga", 0.0004, 0.3339, 0.5365], ["N", 0.0, 0.5, 0.5228], ["N", 0.1667, 0.8333, 0.5228], ["N", 0.0, 0.0, 0.5228], ["N", 0.1667, 0.3333, 0.5228], ["N", 0.3333, 0.6667, 0.5228], ["N", 0.3333, 0.1667, 0.5228], ["N", 0.5, 0.5, 0.5228], ["N", 0.6667, 0.8333, 0.5228], ["N", 0.5, 0.0, 0.5228], ["N", 0.6667, 0.3333, 0.5228], ["N", 0.8333, 0.6667, 0.5228], ["N", 0.8333, 0.1667, 0.5228], ["Ga", 0.0, 0.5, 0.4816], ["Ga", 0.1667, 0.8333, 0.4816], ["Ga", 0.0, 0.0, 0.4816], ["Ga", 0.1667, 0.3333, 0.4816], ["Ga", 0.3333, 0.6667, 0.4816], ["Ga", 0.3333, 0.1667, 0.4816], ["Ga", 0.5, 0.5, 0.4816], ["Ga", 0.6667, 0.8333, 0.4816], ["Ga", 0.5, 0.0, 0.4816], ["Ga", 0.6667, 0.3333, 0.4816], ["Ga", 0.8333, 0.6667, 0.4816], ["Ga", 0.8333, 0.1667, 0.4816], ["N", 0.1667, 0.6667, 0.4681], ["N", 0.3333, 1.0, 0.4681], ["N", 0.1667, 0.1667, 0.4681], ["N", 0.3333, 0.5, 0.4681], ["N", 0.5, 0.8333, 0.4681], ["N", 0.5, 0.3333, 0.4681], ["N", 0.6667, 0.6667, 0.4681], ["N", 0.8333, 1.0, 0.4681], ["N", 0.6667, 0.1667, 0.4681], ["N", 0.8333, 0.5, 0.4681], ["N", 0.0, 0.8333, 0.4681], ["N", 1.0, 0.3333, 0.4681], ["Ga", 0.1667, 0.6667, 0.4269], ["Ga", 0.3333, 1.0, 0.4269], ["Ga", 0.1667, 0.1667, 0.4269], ["Ga", 0.3333, 0.5, 0.4269], ["Ga", 0.5, 0.8333, 0.4269], ["Ga", 0.5, 0.3333, 0.4269], ["Ga", 0.6667, 0.6667, 0.4269], ["Ga", 0.8333, 1.0, 0.4269], ["Ga", 0.6667, 0.1667, 0.4269], ["Ga", 0.8333, 0.5, 0.4269], ["Ga", 0.0, 0.8333, 0.4269], ["Ga", 1.0, 0.3333, 0.4269], ["N", 0.0, 0.5, 0.4134], ["N", 0.1667, 0.8333, 0.4134], ["N", 0.0, 0.0, 0.4134], ["N", 0.1667, 0.3333, 0.4134], ["N", 0.3333, 0.6667, 0.4134], ["N", 0.3333, 0.1667, 0.4134], ["N", 0.5, 0.5, 0.4134], ["N", 0.6667, 0.8333, 0.4134], ["N", 0.5, 0.0, 0.4134], ["N", 0.6667, 0.3333, 0.4134], ["N", 0.8333, 0.6667, 0.4134], ["N", 0.8333, 0.1667, 0.4134], ["Ga", 0.0, 0.5, 0.3722], ["Ga", 0.1667, 0.8333, 0.3722], ["Ga", 0.0, 0.0, 0.3722], ["Ga", 0.1667, 0.3333, 0.3722], ["Ga", 0.3333, 0.6667, 0.3722], ["Ga", 0.3333, 0.1667, 0.3722], ["Ga", 0.5, 0.5, 0.3722], ["Ga", 0.6667, 0.8333, 0.3722], ["Ga", 0.5, 0.0, 0.3722], ["Ga", 0.6667, 0.3333, 0.3722], ["Ga", 0.8333, 0.6667, 0.3722], ["Ga", 0.8333, 0.1667, 0.3722], ["N", 0.1667, 0.6667, 0.3587], ["N", 0.3333, 1.0, 0.3587], ["N", 0.1667, 0.1667, 0.3587], ["N", 0.3333, 0.5, 0.3587], ["N", 0.5, 0.8333, 0.3587], ["N", 0.5, 0.3333, 0.3587], ["N", 0.6667, 0.6667, 0.3587], ["N", 0.8333, 1.0, 0.3587], ["N", 0.6667, 0.1667, 0.3587], ["N", 0.8333, 0.5, 0.3587], ["N", 0.0, 0.8333, 0.3587], ["N", 1.0, 0.3333, 0.3587], ["H", 0.3333, 1.0, 0.3372], ["H", 0.1667, 0.1667, 0.3372], ["H", 0.3333, 0.5, 0.3372], ["H", 0.5, 0.8333, 0.3372], ["H", 0.6667, 0.6667, 0.3372], ["H", 0.6667, 0.1667, 0.3372], ["H", 0.8333, 0.5, 0.3372], ["H", 0.0, 0.8333, 0.3372], ["H", 1.0, 0.3333, 0.3372], ["Ga", 0.9992, 0.4958, 0.0013], ["Ga", 0.1677, 0.8302, 0.0003], ["Ga", 0.999, 0.9973, 0.0007], ["Ga", 0.1661, 0.3276, 0.9994], ["Ga", 0.3342, 0.6639, 0.9987], ["Ga", 0.3303, 0.1618, 0.0007], ["Ga", 0.4958, 0.4929, 0.9987], ["Ga", 0.669, 0.8326, 0.0009], ["Ga", 0.497, 0.9965, 0.0009], ["Ga", 0.6623, 0.3298, 0.9995], ["Ga", 0.8318, 0.6633, 0.0009], ["Ga", 0.8317, 0.1645, 0.0008], ["N", 0.1671, 0.6638, 0.0134], ["N", 0.3297, 0.9958, 0.0143], ["N", 0.1651, 0.1624, 0.0143], ["N", 0.3315, 0.4951, 0.0129], ["N", 0.5015, 0.8316, 0.0135], ["N", 0.4966, 0.3293, 0.0137], ["N", 0.6639, 0.6615, 0.0128], ["N", 0.8335, 0.9993, 0.0144], ["N", 0.6653, 0.1651, 0.0131], ["N", 0.8307, 0.4954, 0.0135], ["N", 0.0, 0.8301, 0.0134], ["N", 0.0001, 0.3302, 0.0131], ["Ga", 0.1675, 0.6668, 0.0545], ["Ga", 0.3326, 0.9996, 0.055], ["Ga", 0.1667, 0.1664, 0.0548], ["Ga", 0.3332, 0.4993, 0.054], ["Ga", 0.5, 0.833, 0.0545], ["Ga", 0.4995, 0.3332, 0.0545], ["Ga", 0.6658, 0.6655, 0.0544], ["Ga", 0.8335, 0.0, 0.055], ["Ga", 0.6664, 0.1667, 0.0545], ["Ga", 0.8326, 0.4991, 0.0546], ["Ga", 0.0005, 0.8334, 0.0546], ["Ga", 0.0006, 0.3328, 0.0545], ["N", 0.0, 0.5, 0.0682], ["N", 0.1667, 0.8333, 0.0682], ["N", 0.0, 0.0, 0.0682], ["N", 0.1667, 0.3333, 0.0682], ["N", 0.3333, 0.6667, 0.0682], ["N", 0.3333, 0.1667, 0.0682], ["N", 0.5, 0.5, 0.0682], ["N", 0.6667, 0.8333, 0.0682], ["N", 0.5, 0.0, 0.0682], ["N", 0.6667, 0.3333, 0.0682], ["N", 0.8333, 0.6667, 0.0682], ["N", 0.8333, 0.1667, 0.0682], ["Ga", 0.0, 0.5, 0.1094], ["Ga", 0.1667, 0.8333, 0.1094], ["Ga", 0.0, 0.0, 0.1094], ["Ga", 0.1667, 0.3333, 0.1094], ["Ga", 0.3333, 0.6667, 0.1094], ["Ga", 0.3333, 0.1667, 0.1094], ["Ga", 0.5, 0.5, 0.1094], ["Ga", 0.6667, 0.8333, 0.1094], ["Ga", 0.5, 0.0, 0.1094], ["Ga", 0.6667, 0.3333, 0.1094], ["Ga", 0.8333, 0.6667, 0.1094], ["Ga", 0.8333, 0.1667, 0.1094], ["N", 0.1667, 0.6667, 0.1229], ["N", 0.3333, 1.0, 0.1229], ["N", 0.1667, 0.1667, 0.1229], ["N", 0.3333, 0.5, 0.1229], ["N", 0.5, 0.8333, 0.1229], ["N", 0.5, 0.3333, 0.1229], ["N", 0.6667, 0.6667, 0.1229], ["N", 0.8333, 1.0, 0.1229], ["N", 0.6667, 0.1667, 0.1229], ["N", 0.8333, 0.5, 0.1229], ["N", 0.0, 0.8333, 0.1229], ["N", 1.0, 0.3333, 0.1229], ["Ga", 0.1667, 0.6667, 0.1641], ["Ga", 0.3333, 1.0, 0.1641], ["Ga", 0.1667, 0.1667, 0.1641], ["Ga", 0.3333, 0.5, 0.1641], ["Ga", 0.5, 0.8333, 0.1641], ["Ga", 0.5, 0.3333, 0.1641], ["Ga", 0.6667, 0.6667, 0.1641], ["Ga", 0.8333, 1.0, 0.1641], ["Ga", 0.6667, 0.1667, 0.1641], ["Ga", 0.8333, 0.5, 0.1641], ["Ga", 0.0, 0.8333, 0.1641], ["Ga", 1.0, 0.3333, 0.1641], ["N", 0.0, 0.5, 0.1776], ["N", 0.1667, 0.8333, 0.1776], ["N", 0.0, 0.0, 0.1776], ["N", 0.1667, 0.3333, 0.1776], ["N", 0.3333, 0.6667, 0.1776], ["N", 0.3333, 0.1667, 0.1776], ["N", 0.5, 0.5, 0.1776], ["N", 0.6667, 0.8333, 0.1776], ["N", 0.5, 0.0, 0.1776], ["N", 0.6667, 0.3333, 0.1776], ["N", 0.8333, 0.6667, 0.1776], ["N", 0.8333, 0.1667, 0.1776], ["Ga", 0.0, 0.5, 0.2188], ["Ga", 0.1667, 0.8333, 0.2188], ["Ga", 0.0, 0.0, 0.2188], ["Ga", 0.1667, 0.3333, 0.2188], ["Ga", 0.3333, 0.6667, 0.2188], ["Ga", 0.3333, 0.1667, 0.2188], ["Ga", 0.5, 0.5, 0.2188], ["Ga", 0.6667, 0.8333, 0.2188], ["Ga", 0.5, 0.0, 0.2188], ["Ga", 0.6667, 0.3333, 0.2188], ["Ga", 0.8333, 0.6667, 0.2188], ["Ga", 0.8333, 0.1667, 0.2188], ["N", 0.1667, 0.6667, 0.2323], ["N", 0.3333, 1.0, 0.2323], ["N", 0.1667, 0.1667, 0.2323], ["N", 0.3333, 0.5, 0.2323], ["N", 0.5, 0.8333, 0.2323], ["N", 0.5, 0.3333, 0.2323], ["N", 0.6667, 0.6667, 0.2323], ["N", 0.8333, 1.0, 0.2323], ["N", 0.6667, 0.1667, 0.2323], ["N", 0.8333, 0.5, 0.2323], ["N", 0.0, 0.8333, 0.2323], ["N", 1.0, 0.3333, 0.2323], ["H", 0.3333, 1.0, 0.2538], ["H", 0.1667, 0.1667, 0.2538], ["H", 0.3333, 0.5, 0.2538], ["H", 0.5, 0.8333, 0.2538], ["H", 0.6667, 0.6667, 0.2538], ["H", 0.6667, 0.1667, 0.2538], ["H", 0.8333, 0.5, 0.2538], ["H", 0.0, 0.8333, 0.2538], ["H", 1.0, 0.3333, 0.2538], ["O", 0.3277, 0.2954, 0.9171], ["Nb", 0.0068, 0.8702, 0.6506], ["O", 0.4051, 0.863, 0.8465], ["Nb", 0.9972, 0.6509, 0.9443], ["O", 0.531, 0.6557, 0.7264], ["O", 0.3239, 0.4976, 0.7708], ["O", 0.3335, 0.2401, 0.8275], ["Nb", 0.8387, 0.3176, 0.6524], ["O", 0.5183, 0.3324, 0.6809], ["O", 0.8937, 0.7388, 0.7921], ["O", 0.3662, 0.187, 0.6293], ["O", 0.5165, 0.1409, 0.8453], ["O", 0.7148, 0.0515, 0.7281], ["O", 0.9756, 0.2976, 0.6764], ["Nb", 0.582, 0.0701, 0.711], ["O", 0.6073, 0.7243, 0.7819], ["O", 0.6285, 0.4367, 0.8478], ["O", 0.4919, 0.2096, 0.7839], ["Nb", 0.9163, 0.6927, 0.7571], ["O", 0.1789, 0.349, 0.63], ["O", 0.4804, 0.16, 0.9171], ["O", 0.8257, 0.15, 0.9614], ["O", 0.7396, 0.3156, 0.8859], ["Nb", 0.5285, 0.277, 0.8242], ["O", 0.4112, 0.9573, 0.7305], ["O", 0.8991, 0.5106, 0.846], ["La", 0.7227, 0.8495, 0.7112], ["O", 0.1593, 0.288, 0.9615], ["O", 0.0822, 0.6514, 0.8008], ["O", 0.7029, 0.9564, 0.912], ["O", 0.2587, 0.5406, 0.6789], ["O", 0.6263, 0.2646, 0.7293], ["O", 0.2458, 0.6136, 0.8326], ["O", 0.4961, 0.4788, 0.9595], ["O", 0.9964, 0.3549, 0.8098], ["O", 0.4482, 0.554, 0.8329], ["O", 0.5307, 0.6914, 0.6727], ["O", 0.5499, 0.5273, 0.6277], ["La", 0.2273, 0.3981, 0.8114], ["O", 0.2402, 0.9361, 0.8056], ["O", 0.1264, 0.1501, 0.7884], ["O", 0.0477, 0.0084, 0.8416], ["O", 0.3926, 0.6349, 0.8892], ["La", 0.0016, 0.8821, 0.8827], ["O", 0.389, 0.0813, 0.6864], ["O", 0.7282, 0.5365, 0.738], ["O", 0.9967, 0.091, 0.9141], ["O", 0.8389, 0.8558, 0.6686], ["Nb", 0.16, 0.3588, 0.6679], ["Nb", 0.387, 0.7389, 0.6683], ["O", 0.3534, 0.6647, 0.9614], ["Nb", 0.491, 0.1621, 0.6508], ["Nb", 0.1787, 0.0672, 0.8136], ["O", 0.0364, 0.0212, 0.629], ["Nb", 0.6918, 0.4528, 0.7003], ["O", 0.1015, 0.9022, 0.6856], ["O", 0.6656, 0.3151, 0.6312], ["O", 0.8228, 0.1784, 0.6287], ["O", 0.1278, 0.7953, 0.8581], ["Nb", 0.9309, 0.473, 0.8083], ["O", 0.8585, 0.6656, 0.9618], ["O", 0.4874, 0.0203, 0.6298], ["La", 0.5835, 0.0534, 0.8833], ["O", 0.4547, 0.3681, 0.7354], ["O", 0.8072, 0.6889, 0.8692], ["O", 0.1268, 0.8272, 0.6296], ["O", 0.7057, 0.6078, 0.6841], ["O", 0.9453, 0.6199, 0.9065], ["O", 0.7014, 0.8454, 0.9621], ["O", 0.5926, 0.477, 0.7857], ["O", 0.1787, 0.9933, 0.9191], ["O", 0.103, 0.7665, 0.7405], ["Nb", 0.7809, 0.4927, 0.8775], ["O", 0.9616, 0.4661, 0.63], ["O", 0.3182, 0.1487, 0.9617], ["O", 0.8404, 0.4553, 0.6838], ["O", 0.6625, 0.1868, 0.676], ["O", 0.3489, 0.7144, 0.6304], ["Nb", 0.6499, 0.3603, 0.7665], ["O", 0.6365, 0.3323, 0.9614], ["Nb", 0.2261, 0.8925, 0.7139], ["Nb", 0.2232, 0.7832, 0.8291], ["O", 0.8761, 0.8065, 0.7371], ["O", 0.6657, 0.8255, 0.6261], ["O", 0.7182, 0.3384, 0.8052], ["O", 0.3826, 0.8911, 0.9086], ["O", 0.8654, 0.4835, 0.7685], ["Nb", 0.6674, 0.6881, 0.6482], ["O", 0.9944, 0.5035, 0.9619], ["O", 0.4613, 0.9892, 0.9635], ["O", 0.9912, 0.0016, 0.962], ["O", 0.2257, 0.2599, 0.6898], ["O", 0.6341, 0.4709, 0.9088], ["Nb", 0.4314, 0.6941, 0.853], ["O", 0.6228, 0.8173, 0.8505], ["O", 0.8446, 0.7023, 0.6293], ["O", 0.26, 0.7779, 0.6885], ["La", 0.697, 0.6805, 0.8248], ["Nb", 0.5181, 0.3445, 0.9348], ["Nb", 0.3593, 0.2316, 0.7093], ["O", 0.1631, 0.8134, 0.9595], ["Nb", 0.1698, 0.1641, 0.9363], ["O", 0.5334, 0.9127, 0.6854], ["Nb", 0.507, 0.5712, 0.7604], ["Nb", 0.8321, 0.0132, 0.9412], ["O", 0.2486, 0.0723, 0.7298], ["Nb", 0.3447, 0.9868, 0.9347], ["La", 0.5014, 0.6784, 0.9316]]}, "definitions": "The barrier for holes is the channel's valence edge less the insulator's, and that for electrons is the insulator's conduction edge less the channel's. By our own rule, the glass's valence edge passes over one filled level for every 20 anions, which in oxides usually puts it 0.2 to 0.7 eV under the highest, and with nitrogen can put it further. Its conduction edge passes over up to as many empty levels that are spread over fewer than ten atoms.", "run_times": ["r²SCAN and HSE06 on the channel's crystal (4 atoms): 11 s on 16 vCPUs (Intel Xeon).", "melt, quench and vibrations of the glass with PET-MAD, 6 runs (99 atoms): 1,762 to 2,413 s each on 4 vCPUs (AMD EPYC).", "r²SCAN relaxation of the glass in the DFT code, 6 runs (99 atoms): 190 to 1,430 s each on 16 vCPUs (Intel Xeon).", "levels of the glass in the DFT code, once with HSE06 and twice with dielectric-dependent PBE0, 6 runs (99 atoms): 485 to 938 s each on 16 vCPUs (Intel Xeon).", "melt and quench of the insulator on the channel with PET-MAD, 10 runs (276 atoms): 1,165 to 1,788 s each on 16 vCPUs (AMD EPYC).", "r²SCAN relaxation of the stack in the DFT code, 10 runs (366 atoms): 422 to 1,496 s each on 16 vCPUs (Intel Xeon)."]}